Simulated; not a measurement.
{"formula": "Rb2SrPaSe4", "space_group": "P2/m", "property": "band gap", "method": {"name": "HSE06, without phonons or spin–orbit coupling", "program": "dft", "known_error": "We have no test on such magnets, and in our tests on four magnetic dioxides of actinides HSE06 missed the measured gap by 0.3 eV on average."}, "notes": ["Whether the gap is direct is judged in the zone of the magnetic cell, which is twice as large as the crystal's primitive cell and folds its bands.", "Spin–orbit coupling, which is left out, splits a partly filled f shell, and may change this gap markedly.", "The remaining notes are on the crystal's structure and ground state.", "Few compounds of Pa have been made, so a missing competing phase is likelier than usual.", "A partly filled 5f shell has several states in r²SCAN, and a calculation can end in one that is up to 0.1 eV per atom above the lowest, with another gap and another ranking of the magnetic orders.", "r²SCAN puts the filled 5f levels of protactinium too high and the empty ones too low, so the real gap may be much wider than r²SCAN's.", "r²SCAN+rVV10 can choose the wrong magnetic order, or give one to a crystal that really has none."], "caution": "The crystal's structure or ground state is in some doubt; see the notes after the results.", "values": {"band_gap_eV": 2.29, "gap_type": "indirect, but nearly direct", "least_direct_gap_eV": 2.3, "band_gap_with_spin_orbit_eV": null}, "structure": {"cell": {"a": 7.622, "b": 4.387, "c": 8.259, "beta": 107.69}, "sites": [["Rb", "1a", 0, 0, 0], ["Rb", "1e", 0.5, 0.5, 0], ["Sr", "1f", 0, 0.5, 0.5], ["Pa", "1g", 0.5, 0, 0.5], ["Se", "2m", 0.2585, 0, 0.7036], ["Se", "2n", 0.2841, 0.5, 0.2995]], "relaxed_in": "r²SCAN+rVV10", "starting_structure": "a calculated one from the Alexandria database"}, "ground_state": {"method": "r²SCAN+rVV10", "program": "dft", "energy_above_hull_meV_per_atom": 0, "band_gap_eV": 0.88, "band_gap_with_spin_orbit_eV": 0.71, "magnetic_order": "antiferromagnetic"}, "notes_on_the_results": {"notes": ["HSE06 with spin–orbit coupling isn't set up here for magnets. The change that the coupling makes in r²SCAN+rVV10 would leave a gap of 2.13 eV, but what it does to this partly filled shell there needn't hold in HSE06.", "The remaining notes are on the crystal's structure and ground state.", "The ground state's moments on protactinium are the spins alone, without the orbital moments that spin–orbit coupling brings. The real moments on protactinium, and their order, may be quite different, or they may vanish."]}, "run_times": {"this_property": ["HSE06 single point with band energies (16 atoms, 20 k-points, bands at 8 k-points, spin-polarised): 17 min on 16 vCPUs (Intel Xeon).", "HSE06 single point with band energies (16 atoms, 20 k-points, bands at 8 k-points, spin-polarised): 10 min on 32 vCPUs (Intel Xeon).", "PBEsol+U single point, 3 runs (16 atoms, 6 k-points, spin-polarised): 19 s to 2.5 min each on 4 vCPUs (Intel Xeon), summing to 3.6 min.", "PBEsol+U search for the lowest filling of the orbitals (16 atoms, 6 k-points, spin-polarised, light settings): 6.0 min on 4 vCPUs (Intel Xeon).", "Together these used 11 vCPU-hours."]}}